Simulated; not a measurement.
{"formula": "Rb3LaBi2S6", "space_group": "C2/m", "property": "Bader charges", "method": {"name": "r²SCAN+rVV10, with Bader's analysis of the density", "program": "our DFT code", "known_error": "In our tests on over 100 crystals, our DFT code's and VASP's mean charges of an element differed by 0.01 e in the median, and by about 0.3 e at most, in perchlorates, where our DFT code's match a calculation with all the electrons."}, "notes": ["A Bader charge is not an oxidation state: in a salt it's usually smaller, and in an alloy it also counts how the atoms share the space.", "Our own script averages the atoms' charges, and gives any maximum of the density on a bond between two like atoms of a non-metal or metalloid to those atoms.", "The values leave out spin–orbit coupling.", "The remaining notes are on the crystal's structure and ground state.", "Without spin–orbit coupling, the gap in r²SCAN+rVV10 of a compound of Pb, Bi or Po can be far wider than the real one, as it is in PbTe and Bi₂Te₃.", "With spin–orbit coupling a gap in r²SCAN+rVV10 is usually too narrow, so it needn't be nearer the real one than the gap without."], "values": {"mean_charges_e": {"Rb": 0.8, "La": 1.92, "Bi": 1.38, "S": -1.18}, "mean_basin_volumes_Å3": {"Rb": 27.8, "La": 21.5, "Bi": 22.5, "S": 33.0}}, "structure": {"cell": {"a": 7.254, "b": 12.572, "c": 8.007, "beta": 107.61}, "sites": [["Rb", "2a", 0, 0, 0], ["Rb", "4g", 0, 0.333, 0], ["La", "2d", 0, 0.5, 0.5], ["Bi", "4h", 0, 0.1666, 0.5], ["S", "4i", 0.2289, 0, 0.7024], ["S", "8j", 0.2366, 0.3307, 0.7023]], "relaxed_in": "r²SCAN+rVV10", "starting_structure": "a calculated one from the Alexandria database"}, "ground_state": {"method": "r²SCAN+rVV10", "program": "our DFT code", "energy_above_hull_meV_per_atom": 0, "magnetic_order": "none"}, "run_times": {"this_property": ["Our DFT code, r²SCAN+rVV10 single point with Bader charges (12 atoms, 108 k-points): 11 s on 16 vCPUs (AMD EPYC)."]}}